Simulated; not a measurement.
{"formula": "RbK2Cu2F7", "space_group": "I4/mmm", "property": "orbital make-up of the electronic states", "method": {"name": "r²SCAN+U (U = 3 eV on Cu), with Löwdin's projections of the states", "program": "our DFT code", "known_error": "In our tests on eleven compounds of Cr to Ni, VASP's U, which acts on other orbitals than our DFT code's, gave the d states 1 to 9 points more of the valence edge, in one made the lowest empty state another band's, and moved the d states' centre up by up to 0.4 eV and the anion's p down by up to 0.6 in the five where those were compared, while another choice of orbitals often changes a share by 10 to 60% of itself."}, "notes": ["Our DFT code projects the states on free atoms' orbitals, made orthogonal by Löwdin's method, and our own script averages over energy, so counts and shares are approximate.", "A shell's centre is the mean energy of the middle 80% of its filled states, over all its element's atoms, and its marks are the means around their 10% and 90% points. Its count includes its share of the bonds, so a formally empty shell has one too.", "What a shell has below the lowest energy that is counted, as in the 2s bands of N, O and F, is left out, so its count can be short.", "Energies are from the valence-band top, and states are counted down to −12 eV, or −17 for Rb 4p and K 3p. A shell may have gaps between its marks, so its centre is a mean and needn't be a level. Weight in a distant band can pull a mark far out, and the centre too.", "The U lowers the filled states of the shell that it acts on and raises the empty ones, so these figures depend on its size.", "The shares of the highest filled and the lowest empty state are means over any states that are degenerate with them. Those within 0.3 eV can differ, since a flatter band nearby can outweigh that state.", "The rest of the states lies in shells that aren't named, such as most elements' outer s, or in no orbital, as between the atoms. Most metals' empty p shells aren't projected on, so their neighbours' counts and shares take in part of that weight.", "These states are calculated without spin–orbit coupling, which would split Rb 4p.", "The remaining notes are on the crystal's structure and ground state.", "In our tests on five chlorides and bromides, the gap in r²SCAN with a U was up to 1.5 eV too narrow. We have tested no fluoride, whose gap may be several eV too narrow.", "r²SCAN+U can choose the wrong magnetic order, or give one to a crystal that really has none."], "caution": "The crystal's structure or ground state is in some doubt; see the notes after the results.", "structure": {"cell": {"a": 4.174, "c": 20.31}, "sites": [["Rb", "2a", 0, 0, 0], ["K", "4e", 0, 0, 0.1816], ["Cu", "4e", 0, 0, 0.4033], ["F", "2b", 0, 0, 0.5], ["F", "4e", 0, 0, 0.3104], ["F", "8g", 0, 0.5, 0.0971]], "relaxed_in": "r²SCAN+U (U = 3 eV on Cu)", "starting_structure": "a calculated one from the Alexandria database"}, "values": {"filled_shells": {"Rb 4p": {"electrons_per_atom": 6.0, "centre_eV": -8.51, "lower_mark_eV": -8.6, "upper_mark_eV": -7.6}, "K 3p": {"electrons_per_atom": 6.0, "centre_eV": -11.64, "lower_mark_eV": -11.7, "upper_mark_eV": -11.6}, "Cu 3d": {"electrons_per_atom": 9.1, "centre_eV": -3.65, "lower_mark_eV": -5.7, "upper_mark_eV": -1.5}, "F 2p": {"electrons_per_atom": 5.8, "centre_eV": -3.22, "lower_mark_eV": -5.2, "upper_mark_eV": -2.1}}, "shares_within_0.3_eV_of_the_valence_band_top_percent": {"F 2p": 50, "Cu 3d": 49, "the rest": 1}, "shares_within_0.3_eV_of_the_conduction_band_bottom_percent": {"Cu 3d": 80, "F 2p": 16, "the rest": 4}, "shares_of_the_highest_filled_state_percent": {"F 2p": 52, "Cu 3d": 48, "the rest": 1}, "shares_of_the_lowest_empty_state_percent": {"Cu 3d": 82, "F 2p": 11, "the rest": 7}}, "ground_state": {"method": "r²SCAN+U", "program": "our DFT code", "energy_above_hull_meV_per_atom": 23, "magnetic_order": "antiferromagnetic"}, "notes_on_the_results": {"notes": ["The highest energy at which Rb 4p holds most of the states is −8.28 eV, and the next band begins 1.35 eV above that. The highest energy at which K 3p holds most of the states is −11.53 eV, and the next band begins 2.75 eV above that.", "The remaining notes are on the crystal's structure and ground state.", "In rougher runs, whose k-points may differ, another magnetic order lies only 2.8 meV per Cu above the one that is given, and has a gap in r²SCAN+U that is about 0.4 eV narrower.", "The electrons with a U may settle in several states, and this is the lowest that a search found in this cell."]}, "run_times": {"this_property": ["Our DFT code, r²SCAN+U single point with density of states (24 atoms, 5×5×5 k-mesh, 10×10×10 k-mesh for the density of states, spin-polarised): 2.4 min on 16 vCPUs (Intel Xeon)."]}}